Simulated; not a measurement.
{"formula": "Cs2O2", "space_group": "Immm", "property": "electronic permittivity and Born charges", "method": {"name": "HSE06 perturbation theory, with the ions held, on the structure from r²SCAN+rVV10", "program": "dft", "known_error": "In our tests of HSE06 on 19 crystals without moments, the electronic permittivity was typically 2% from the measured one, and at worst 35% too low."}, "notes": ["The indices and the reflectance, at normal incidence, hold well below the gap and above the vibrations, and the polarisability is by Clausius and Mossotti's relation. A single permittivity is a mean over directions, and the single index and the reflectance follow from the mean electronic permittivity. The principal indices are listed lowest first, and the birefringence is their spread.", "Tensors have x along a and y in the plane of a and b, and a Born tensor is that of the atom at its site's listed position, with a row for each direction of the field.", "The structure's stability wasn't tested in HSE06.", "The remaining notes are on the crystal's structure and ground state.", "The gap in r²SCAN+rVV10 is typically 20 to 30% too narrow, by our tests."], "values": {"electronic_permittivity": 2.84, "refractive_index": 1.69, "principal_refractive_indices": [1.676, 1.681, 1.703], "birefringence": 0.027, "reflectance_below_the_gap": 0.065, "electronic_polarisability_Å3_per_formula_unit": 9.24, "electronic_permittivity_tensor": [[2.81, 0, 0], [0, 2.9, 0], [0, 0, 2.83]], "born_charges_e": [{"site": "Cs", "mean": 1.35, "tensor": [[1.41, 0, 0], [0, 1.24, 0], [0, 0, 1.38]]}, {"site": "O", "mean": -1.35, "tensor": [[-1.41, 0, 0], [0, -1.24, 0], [0, 0, -1.38]]}]}, "structure": {"cell": {"a": 4.258, "b": 6.384, "c": 7.483}, "sites": [["Cs", "4i", 0, 0, 0.2517], ["O", "4g", 0, 0.383, 0]], "relaxed_in": "r²SCAN+rVV10", "starting_structure": "a measured one from the Crystallography Open Database"}, "ground_state": {"method": "r²SCAN+rVV10", "program": "dft", "energy_above_hull_meV_per_atom": 0, "magnetic_order": "none"}, "run_times": {"this_property": ["HSE06 single point (4 atoms, 45 k-points): 5 s on 16 vCPUs (AMD EPYC).", "HSE06 DFPT permittivity and Born charges with their ground state (4 atoms, 45 k-points, further k-points of its own for the field's response): 15 s on 16 vCPUs (AMD EPYC).", "Together these used 5.3 vCPU-minutes."]}}